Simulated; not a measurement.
{"formula": "SmAgS2", "space_group": "P4_32_12", "property": "band gap", "method": {"name": "HSE06, without phonons or spin–orbit coupling", "program": "our DFT code", "known_error": "In our tests on 80 compounds of Cu or Ag, HSE06 missed the measured gap by 0.35 eV on average, and was usually too narrow."}, "notes": ["HSE06's band edges were sought on its k-mesh, at points where the ground state's bands lie at or near their edges, and where its own levels pointed to a narrower gap. So a place that symmetry doesn't fix is usually taken from those bands, and is only rough.", "Real 4f levels can lie within the gap, and absorb light below it.", "Coordinates of k are in the reciprocal axes of the conventional cell.", "The remaining notes are on the crystal's structure and ground state.", "Sm is calculated as trivalent, with its 4f electrons held in the core, so their moment and levels are left out. Its PAW file is pslibrary's, regenerated with an added f projector that was set by agreement with VASP.", "Sm's empty 4f level may really lie below the conduction band, and narrow the gap."], "structure": {"cell": {"a": 7.769, "c": 12.74}, "sites": [["Ag", "8b", 0.0169, 0.258, 0.3054], ["Sm", "8b", 0.001, 0.2499, 0.8724], ["S", "8b", 0.0259, 0.2248, 0.6518], ["S", "8b", 0.0328, 0.2825, 0.0929]], "relaxed_in": "r²SCAN", "starting_structure": "a calculated one from the Materials Project"}, "values": {"band_gap_eV": 2.76, "gap_type": "indirect", "valence_top_at": "near k = (0, 0, 0.33)", "conduction_bottom_at": "Γ", "least_direct_gap_eV": 2.8, "least_direct_gap_at": "near k = (0, 0, 0.17)"}, "ground_state": {"method": "r²SCAN", "program": "our DFT code", "energy_above_hull_meV_per_atom": 4, "band_gap_eV": 2.13, "magnetic_order_without_4f_moments": "none"}, "notes_on_the_results": {"notes": ["At their nearest, the two edges' k-points lie 0.16 Å⁻¹ apart.", "The remaining notes are on the crystal's structure and ground state.", "The crystal's relaxation began in space group P2_1 with 32 atoms in the primitive cell, and ended within 0.03 Å of the higher symmetry of space group P4_32_12."]}, "run_times": {"this_property": ["Our DFT code, HSE06 single point with band energies (32 atoms, 18 k-points, bands at 8 k-points): 15 min on 32 vCPUs (AMD EPYC)."]}}